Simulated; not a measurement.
{"material": "amorphous B₁O₀.₃₃N₀.₇₈ on Si", "family": "amorphous insulators on silicon, germanium and other cubic channels", "design": {"channel": "Si", "host": "B", "guest": null, "share": 0.2, "nitrogen": 0.7}, "what": "one periodic stack of amorphous B₁O₀.₃₃N₀.₇₈ and Si(001), with two interfaces", "formula": "B81N71O31Si88", "method": "A stack is periodic, with two abrupt interfaces on Si(001), and has no native oxide, interlayer, hydrogen or fixed charge. The insulator has just enough extra anions to take the electrons of the faces' cut bonds. The insulator was melted and quenched between the faces by the learned potential PET-MAD, with every mass set to 25 u, under restraints that keep the channel whole, its back bonds free of anions, the anions apart and the film unpolarised. Then r²SCAN relaxed it for up to about eight steps at one k-point, with the channel's inner planes held, and lined up the two sides by the potentials at their atoms. The insulator's edges are medians over 6 cells of the glass alone, which PET-MAD quenched and r²SCAN relaxed. They are from PBE0 with 1/ε∞ of exact exchange, in one snapshot of PET-MAD's zero-point and 300 K vibrations. The channel's edges are HSE06's at r²SCAN's lattice, with the valence edge raised as spin–orbit coupling raises r²SCAN's. The code is our DFT code, but for the channel's lattice and spin–orbit shift and the glass's ε∞, which are VASP's.", "check_against_measurements": {"summary": "This method failed its check, against internal photoemission from one group on 12 channels and photoemission from seven groups on silicon. Between channels, a change in the insulator's conduction edge over the channel's valence edge was 0.68 eV off (root mean square), where 0.5 was allowed and predicting no change gives 0.70. A change of insulator was 0.69 eV off for electrons, against 0.64, and 0.87 for holes, against 0.92. Without silica, both were about twice as far off as predicting no change. Against internal photoemission, the conduction edges of insulators other than silica lay 0.5 eV too low on silicon, on average, and 0.5 eV too high on germanium. Barriers for holes were 0.7 eV too high on average, and Al₂O₃'s and HfO₂'s on silicon 0.9 to 2.3 eV too high. Nine of the alloy channels weren't compared, SiGe among them. The channel's gap, which the barrier for electrons subtracts, is unchecked, as are the density, the permittivity and the bonds.", "properties": {}}, "caveats": ["The potential feels no long-range field, and it sets where the ions near the interface end up, and so the interface's dipole. Melting eight pairs again in r²SCAN moved their mean barriers by up to 0.7 eV, and the standard errors leave that out.", "A stack has a gap if r²SCAN gives it over 0.3 eV at its one k-point. The others are averaged in, and the mean is unsound if they are the majority.", "By our own rule, a cell is partly crystallised if its cations' strongest Bragg peak is over half a perfect crystal's. Glassy ones have 0.15 to 0.4 of it, and some lie between.", "The hybrid's gaps of these glasses can miss those of real films by about 2 eV either way. Silica's is 9.9 eV against a measured 8.9 (Afanas'ev and Stesmans, 2000)."], "this_stack": {"electron_barrier_ev": null, "hole_barrier_ev": null, "r2scan_gap_at_one_k_point_ev": 0.055}, "mean_of_all_stacks": {"electron_barrier_ev": null, "hole_barrier_ev": null, "percent_with_a_gap": 0.0}, "partly_crystallised": false, "strongest_bragg_peak_of_the_cations": 0.123, "mean_atom_of_the_channel_faces": {"bonds_to_insulator_anions": 1.75, "bonds_to_insulator_cations": 0.188, "bonds_along_the_face": 0.125, "share_with_under_four_bonds": 0.062}, "largest_force_left_ev_angstrom": 0.929, "quench_ps": 13.8, "structure_from_learned_potential": {"lattice_angstrom": [[10.88, 0.0, 0.0], [0.0, 10.88, 0.0], [0.0, 0.0, 33.494]], "sites_fractional": [["Si", 0.957, 0.9928, 0.4103], ["Si", 0.2945, 0.2897, 0.4093], ["Si", 0.0114, 0.5341, 0.4045], ["Si", 0.2232, 0.7404, 0.4043], ["Si", 0.5415, 0.0352, 0.4114], ["Si", 0.7296, 0.2438, 0.3968], ["Si", 0.4452, 0.4541, 0.3951], ["Si", 0.7755, 0.7681, 0.4025], ["Si", 0.1302, 0.3802, 0.3707], ["Si", 0.3856, 0.1313, 0.369], ["Si", 0.1206, 0.8951, 0.3681], ["Si", 0.3682, 0.6303, 0.3657], ["Si", 0.6172, 0.3869, 0.3609], ["Si", 0.8747, 0.1286, 0.3624], ["Si", 0.6282, 0.8837, 0.3668], ["Si", 0.8829, 0.6357, 0.3589], ["Si", 0.006, 0.2565, 0.3265], ["Si", 0.2554, 0.0075, 0.3272], ["Si", 0.0108, 0.7636, 0.3235], ["Si", 0.248, 0.4987, 0.3254], ["Si", 0.499, 0.2495, 0.3235], ["Si", 0.7514, 0.9999, 0.3236], ["Si", 0.5012, 0.755, 0.3266], ["Si", 0.7533, 0.5059, 0.3234], ["Si", 0.125, 0.125, 0.2842], ["Si", 0.375, 0.375, 0.2842], ["Si", 0.125, 0.625, 0.2842], ["Si", 0.375, 0.875, 0.2842], ["Si", 0.625, 0.125, 0.2842], ["Si", 0.875, 0.375, 0.2842], ["Si", 0.625, 0.625, 0.2842], ["Si", 0.875, 0.875, 0.2842], ["Si", 0.0, 0.0, 0.2436], ["Si", 0.25, 0.25, 0.2436], ["Si", 0.0, 0.5, 0.2436], ["Si", 0.25, 0.75, 0.2436], ["Si", 0.5, 0.0, 0.2436], ["Si", 0.75, 0.25, 0.2436], ["Si", 0.5, 0.5, 0.2436], ["Si", 0.75, 0.75, 0.2436], ["Si", 0.125, 0.375, 0.203], ["Si", 0.375, 0.125, 0.203], ["Si", 0.125, 0.875, 0.203], ["Si", 0.375, 0.625, 0.203], ["Si", 0.625, 0.375, 0.203], ["Si", 0.875, 0.125, 0.203], ["Si", 0.625, 0.875, 0.203], ["Si", 0.875, 0.625, 0.203], ["Si", 0.0, 0.25, 0.1624], ["Si", 0.25, 0.0, 0.1624], ["Si", 0.0, 0.75, 0.1624], ["Si", 0.25, 0.5, 0.1624], ["Si", 0.5, 0.25, 0.1624], ["Si", 0.75, 0.0, 0.1624], ["Si", 0.5, 0.75, 0.1624], ["Si", 0.75, 0.5, 0.1624], ["Si", 0.125, 0.125, 0.1218], ["Si", 0.375, 0.375, 0.1218], ["Si", 0.125, 0.625, 0.1218], ["Si", 0.375, 0.875, 0.1218], ["Si", 0.625, 0.125, 0.1218], ["Si", 0.875, 0.375, 0.1218], ["Si", 0.625, 0.625, 0.1218], ["Si", 0.875, 0.875, 0.1218], ["Si", 0.9988, 0.9946, 0.0807], ["Si", 0.2508, 0.2477, 0.0832], ["Si", 0.9993, 0.4965, 0.0838], ["Si", 0.2547, 0.75, 0.0806], ["Si", 0.495, 0.0043, 0.0792], ["Si", 0.742, 0.2552, 0.0797], ["Si", 0.5002, 0.5007, 0.0826], ["Si", 0.7526, 0.7517, 0.0814], ["Si", 0.1272, 0.3747, 0.0451], ["Si", 0.3659, 0.1343, 0.0379], ["Si", 0.125, 0.8666, 0.0394], ["Si", 0.3861, 0.6265, 0.0409], ["Si", 0.6075, 0.3784, 0.0379], ["Si", 0.8664, 0.1211, 0.0427], ["Si", 0.6275, 0.8778, 0.0413], ["Si", 0.8733, 0.6133, 0.0437], ["Si", 0.0222, 0.225, 0.0088], ["Si", 0.2293, 0.0123, 0.9988], ["Si", 0.0297, 0.6974, 0.0052], ["Si", 0.2478, 0.5018, 0.0057], ["Si", 0.4447, 0.2962, 0.9949], ["Si", 0.7202, 0.0243, 0.9985], ["Si", 0.5404, 0.7264, 0.9998], ["Si", 0.7345, 0.5121, 0.0005], ["B", 0.0053, 0.1082, 0.8253], ["N", 0.3373, 0.3899, 0.7672], ["B", 0.973, 0.6133, 0.6917], ["B", 0.2964, 0.2385, 0.4946], ["O", 0.5122, 0.038, 0.7864], ["N", 0.973, 0.7113, 0.6011], ["B", 0.5389, 0.1637, 0.788], ["N", 0.8432, 0.1761, 0.6789], ["N", 0.0111, 0.9444, 0.5924], ["B", 0.5141, 0.196, 0.6834], ["N", 0.8973, 0.4604, 0.7792], ["B", 0.5781, 0.1445, 0.5651], ["O", 0.0167, 0.3896, 0.8361], ["N", 0.9312, 0.6886, 0.476], ["N", 0.8675, 0.4999, 0.6022], ["O", 0.9819, 0.0741, 0.4512], ["B", 0.9629, 0.1312, 0.6845], ["N", 0.8225, 0.3418, 0.9048], ["N", 0.5123, 0.4433, 0.6168], ["N", 0.2596, 0.4881, 0.635], ["N", 0.2904, 0.5839, 0.9258], ["B", 0.7334, 0.1197, 0.663], ["O", 0.0254, 0.1647, 0.5774], ["B", 0.0599, 0.1017, 0.7588], ["N", 0.8102, 0.4348, 0.9637], ["B", 0.2882, 0.6559, 0.7062], ["N", 0.9607, 0.2473, 0.9612], ["B", 0.3787, 0.428, 0.6206], ["O", 0.7113, 0.5535, 0.9083], ["O", 0.7451, 0.6589, 0.4375], ["B", 0.7141, 0.124, 0.5196], ["N", 0.713, 0.1604, 0.8755], ["B", 0.9821, 0.7399, 0.7515], ["N", 0.4508, 0.2824, 0.7069], ["B", 0.2169, 0.8232, 0.6582], ["B", 0.1959, 0.5869, 0.6546], ["O", 0.5284, 0.4265, 0.8405], ["N", 0.1144, 0.1138, 0.9829], ["B", 0.37, 0.2563, 0.5686], ["N", 0.6867, 0.3741, 0.5681], ["N", 0.0178, 0.0188, 0.521], ["B", 0.2103, 0.8413, 0.9039], ["B", 0.0317, 0.8901, 0.5102], ["B", 0.9883, 0.8188, 0.5777], ["O", 0.4491, 0.7981, 0.83], ["N", 0.3014, 0.8024, 0.4458], ["B", 0.4779, 0.6778, 0.8349], ["B", 0.6091, 0.1648, 0.8933], ["N", 0.1906, 0.9654, 0.8895], ["N", 0.6322, 0.1542, 0.4278], ["N", 0.5594, 0.6219, 0.806], ["B", 0.7803, 0.4306, 0.7567], ["N", 0.3579, 0.9989, 0.8388], ["N", 0.8081, 0.4206, 0.5044], ["B", 0.9377, 0.067, 0.4897], ["B", 0.5682, 0.3523, 0.5895], ["N", 0.066, 0.5969, 0.6615], ["O", 0.5051, 0.8741, 0.6133], ["N", 0.9542, 0.5738, 0.541], ["O", 0.4753, 0.7983, 0.9629], ["O", 0.7985, 0.9378, 0.9666], ["B", 0.7704, 0.8204, 0.7333], ["B", 0.226, 0.8502, 0.479], ["N", 0.3344, 0.4071, 0.9733], ["B", 0.3568, 0.6646, 0.8992], ["O", 0.887, 0.8198, 0.7493], ["N", 0.1431, 0.6042, 0.9821], ["N", 0.4313, 0.6079, 0.8687], ["N", 0.1004, 0.6578, 0.4254], ["O", 0.4542, 0.0912, 0.6673], ["B", 0.6807, 0.2303, 0.4606], ["B", 0.5755, 0.557, 0.6311], ["O", 0.3459, 0.9774, 0.5817], ["B", 0.5706, 0.7754, 0.627], ["B", 0.0474, 0.9524, 0.634], ["O", 0.7863, 0.8206, 0.8448], ["N", 0.9887, 0.6162, 0.7347], ["B", 0.9541, 0.6829, 0.518], ["N", 0.6602, 0.2422, 0.5031], ["B", 0.1213, 0.3953, 0.8134], ["N", 0.4196, 0.2082, 0.8036], ["B", 0.8327, 0.4031, 0.4615], ["N", 0.8784, 0.6836, 0.6712], ["N", 0.7127, 0.7721, 0.9174], ["O", 0.0824, 0.7812, 0.7723], ["N", 0.9066, 0.4932, 0.441], ["N", 0.5026, 0.1842, 0.9142], ["O", 0.6825, 0.5633, 0.6525], ["B", 0.249, 0.4929, 0.761], ["B", 0.8576, 0.9158, 0.8348], ["N", 0.9285, 0.0053, 0.83], ["B", 0.3958, 0.2518, 0.8969], ["B", 0.1844, 0.646, 0.9436], ["B", 0.8701, 0.3253, 0.9451], ["B", 0.7716, 0.4519, 0.9222], ["N", 0.6854, 0.7854, 0.647], ["N", 0.6706, 0.4271, 0.7851], ["B", 0.0136, 0.0461, 0.5636], ["B", 0.1545, 0.88, 0.7793], ["N", 0.6481, 0.6291, 0.9756], ["B", 0.1332, 0.0879, 0.6908], ["B", 0.3381, 0.4563, 0.9328], ["B", 0.4508, 0.4733, 0.8691], ["B", 0.9061, 0.3934, 0.8162], ["O", 0.8177, 0.0907, 0.4983], ["B", 0.6185, 0.6894, 0.7764], ["B", 0.7536, 0.6733, 0.6578], ["N", 0.8663, 0.8766, 0.4196], ["B", 0.3424, 0.0345, 0.6725], ["N", 0.3387, 0.7991, 0.9066], ["B", 0.7543, 0.271, 0.6967], ["N", 0.2972, 0.1784, 0.8816], ["B", 0.7869, 0.2675, 0.8702], ["N", 0.6441, 0.2075, 0.6767], ["B", 0.3545, 0.874, 0.8218], ["N", 0.2888, 0.5905, 0.7377], ["B", 0.8027, 0.8556, 0.9374], ["B", 0.5884, 0.4912, 0.8096], ["N", 0.3175, 0.3273, 0.6004], ["B", 0.1977, 0.2206, 0.855], ["O", 0.0896, 0.3613, 0.6], ["B", 0.0283, 0.137, 0.9505], ["B", 0.0413, 0.731, 0.4567], ["O", 0.0096, 0.1679, 0.7892], ["N", 0.0955, 0.8402, 0.4746], ["O", 0.6548, 0.2019, 0.7904], ["O", 0.9491, 0.7384, 0.9657], ["B", 0.7202, 0.9019, 0.6653], ["B", 0.7152, 0.345, 0.5241], ["O", 0.9807, 0.3435, 0.5394], ["B", 0.0011, 0.715, 0.6447], ["B", 0.5355, 0.1843, 0.9574], ["B", 0.6859, 0.6528, 0.934], ["N", 0.9826, 0.7995, 0.5358], ["B", 0.8523, 0.612, 0.4529], ["N", 0.7738, 0.3666, 0.7219], ["B", 0.9973, 0.7781, 0.9299], ["B", 0.3911, 0.9177, 0.6162], ["B", 0.8013, 0.7962, 0.8852], ["O", 0.7168, 0.009, 0.6444], ["N", 0.6604, 0.0654, 0.5528], ["N", 0.7698, 0.3088, 0.4418], ["B", 0.2046, 0.3873, 0.6112], ["N", 0.2823, 0.8987, 0.5129], ["N", 0.0885, 0.8342, 0.6518], ["N", 0.1254, 0.7538, 0.9221], ["O", 0.1336, 0.9997, 0.7696], ["N", 0.0487, 0.1409, 0.7189], ["O", 0.005, 0.0642, 0.9186], ["N", 0.8071, 0.3161, 0.8305], ["N", 0.9053, 0.8417, 0.9072], ["O", 0.3093, 0.9421, 0.9632], ["O", 0.264, 0.8419, 0.7969], ["B", 0.9374, 0.5955, 0.5838], ["N", 0.2688, 0.7003, 0.6686], ["B", 0.7061, 0.3096, 0.8024], ["N", 0.3169, 0.2252, 0.5328], ["N", 0.2763, 0.257, 0.4565], ["B", 0.3769, 0.8497, 0.9449], ["B", 0.0081, 0.5176, 0.7635], ["B", 0.4003, 0.3418, 0.7347], ["N", 0.6752, 0.7497, 0.7501], ["B", 0.2893, 0.0422, 0.8714], ["N", 0.3934, 0.392, 0.8987], ["O", 0.7537, 0.908, 0.7043], ["B", 0.9189, 0.4498, 0.529], ["N", 0.2214, 0.3153, 0.8256], ["B", 0.4166, 0.0774, 0.8111], ["B", 0.4077, 0.8688, 0.447], ["N", 0.0503, 0.0621, 0.6581], ["N", 0.5053, 0.2388, 0.578], ["B", 0.3164, 0.9417, 0.5461], ["B", 0.0357, 0.2874, 0.5715], ["B", 0.7776, 0.4395, 0.5878], ["O", 0.2558, 0.0844, 0.6972], ["N", 0.6232, 0.1148, 0.9754], ["N", 0.4991, 0.9428, 0.4487], ["B", 0.3287, 0.3042, 0.8002], ["N", 0.1277, 0.4774, 0.7796], ["N", 0.3129, 0.9222, 0.6513], ["B", 0.089, 0.05, 0.889], ["O", 0.5188, 0.6629, 0.6192], ["N", 0.0903, 0.1427, 0.8567]]}, "structure_after_r2scan": {"lattice_angstrom": [[10.88, 0.0, 0.0], [0.0, 10.88, 0.0], [0.0, 0.0, 33.494]], "sites_fractional": [["Si", 0.9635, 0.9897, 0.4097], ["Si", 0.2954, 0.2786, 0.4106], ["Si", 0.0148, 0.5296, 0.4068], ["Si", 0.2261, 0.7395, 0.4065], ["Si", 0.5436, 0.0267, 0.4118], ["Si", 0.7315, 0.2406, 0.3957], ["Si", 0.4412, 0.4464, 0.3937], ["Si", 0.7768, 0.7599, 0.4029], ["Si", 0.1315, 0.375, 0.3716], ["Si", 0.3854, 0.1241, 0.3691], ["Si", 0.1247, 0.8895, 0.368], ["Si", 0.3688, 0.6288, 0.3667], ["Si", 0.6173, 0.3837, 0.3607], ["Si", 0.8774, 0.1262, 0.3621], ["Si", 0.6302, 0.8792, 0.3663], ["Si", 0.887, 0.6268, 0.3586], ["Si", 0.0064, 0.2557, 0.3262], ["Si", 0.2545, 0.0055, 0.3267], ["Si", 0.0087, 0.7623, 0.3241], ["Si", 0.2477, 0.4963, 0.326], ["Si", 0.4958, 0.2464, 0.3237], ["Si", 0.7518, 0.9987, 0.3239], ["Si", 0.5011, 0.7524, 0.3266], ["Si", 0.752, 0.5041, 0.3232], ["Si", 0.125, 0.125, 0.2842], ["Si", 0.375, 0.375, 0.2842], ["Si", 0.125, 0.625, 0.2842], ["Si", 0.375, 0.875, 0.2842], ["Si", 0.625, 0.125, 0.2842], ["Si", 0.875, 0.375, 0.2842], ["Si", 0.625, 0.625, 0.2842], ["Si", 0.875, 0.875, 0.2842], ["Si", 0.0, 0.0, 0.2436], ["Si", 0.25, 0.25, 0.2436], ["Si", 0.0, 0.5, 0.2436], ["Si", 0.25, 0.75, 0.2436], ["Si", 0.5, 0.0, 0.2436], ["Si", 0.75, 0.25, 0.2436], ["Si", 0.5, 0.5, 0.2436], ["Si", 0.75, 0.75, 0.2436], ["Si", 0.125, 0.375, 0.203], ["Si", 0.375, 0.125, 0.203], ["Si", 0.125, 0.875, 0.203], ["Si", 0.375, 0.625, 0.203], ["Si", 0.625, 0.375, 0.203], ["Si", 0.875, 0.125, 0.203], ["Si", 0.625, 0.875, 0.203], ["Si", 0.875, 0.625, 0.203], ["Si", 0.0, 0.25, 0.1624], ["Si", 0.25, 0.0, 0.1624], ["Si", 0.0, 0.75, 0.1624], ["Si", 0.25, 0.5, 0.1624], ["Si", 0.5, 0.25, 0.1624], ["Si", 0.75, 0.0, 0.1624], ["Si", 0.5, 0.75, 0.1624], ["Si", 0.75, 0.5, 0.1624], ["Si", 0.125, 0.125, 0.1218], ["Si", 0.375, 0.375, 0.1218], ["Si", 0.125, 0.625, 0.1218], ["Si", 0.375, 0.875, 0.1218], ["Si", 0.625, 0.125, 0.1218], ["Si", 0.875, 0.375, 0.1218], ["Si", 0.625, 0.625, 0.1218], ["Si", 0.875, 0.875, 0.1218], ["Si", 0.9989, 0.9944, 0.0806], ["Si", 0.2513, 0.2469, 0.0829], ["Si", 0.9992, 0.496, 0.0838], ["Si", 0.2557, 0.7498, 0.0807], ["Si", 0.4955, 0.0036, 0.0791], ["Si", 0.7432, 0.2532, 0.0795], ["Si", 0.5017, 0.4989, 0.0823], ["Si", 0.7529, 0.7513, 0.0813], ["Si", 0.1262, 0.3734, 0.0448], ["Si", 0.3671, 0.1327, 0.0373], ["Si", 0.1271, 0.8669, 0.0393], ["Si", 0.3869, 0.6255, 0.041], ["Si", 0.6077, 0.3745, 0.0373], ["Si", 0.8664, 0.1184, 0.0417], ["Si", 0.6272, 0.8763, 0.0409], ["Si", 0.8736, 0.6127, 0.0434], ["Si", 0.0225, 0.2233, 0.0083], ["Si", 0.2311, 0.0113, 0.9978], ["Si", 0.0329, 0.6976, 0.0056], ["Si", 0.2489, 0.5006, 0.0059], ["Si", 0.4432, 0.2952, 0.9942], ["Si", 0.7203, 0.021, 0.9975], ["Si", 0.5399, 0.7246, 0.9994], ["Si", 0.7349, 0.5091, 0.0001], ["B", 0.0058, 0.0961, 0.8263], ["N", 0.3332, 0.3746, 0.7643], ["B", 0.9624, 0.592, 0.688], ["B", 0.2958, 0.1965, 0.4938], ["O", 0.5079, 0.0243, 0.7843], ["N", 0.9655, 0.6934, 0.5991], ["B", 0.535, 0.1501, 0.7868], ["N", 0.8376, 0.1538, 0.6796], ["N", 0.9924, 0.9274, 0.5919], ["B", 0.5039, 0.1711, 0.6817], ["N", 0.8927, 0.439, 0.7751], ["B", 0.5738, 0.1227, 0.5644], ["O", 0.0128, 0.3789, 0.8337], ["N", 0.9331, 0.6891, 0.4759], ["N", 0.8673, 0.478, 0.596], ["O", 0.9785, 0.0681, 0.4509], ["B", 0.9587, 0.1083, 0.6852], ["N", 0.821, 0.3381, 0.9045], ["N", 0.4997, 0.4258, 0.6116], ["N", 0.2484, 0.4684, 0.6272], ["N", 0.2904, 0.5796, 0.9255], ["B", 0.7282, 0.0968, 0.6625], ["O", 0.9791, 0.1481, 0.5776], ["B", 0.0559, 0.0751, 0.7598], ["N", 0.8102, 0.4331, 0.9631], ["B", 0.2814, 0.634, 0.7006], ["N", 0.9594, 0.244, 0.9609], ["B", 0.3664, 0.4152, 0.6108], ["O", 0.7024, 0.546, 0.9084], ["O", 0.7483, 0.6542, 0.4376], ["B", 0.7053, 0.1098, 0.517], ["N", 0.7168, 0.1507, 0.8766], ["B", 0.9803, 0.7209, 0.749], ["N", 0.4383, 0.2607, 0.7032], ["B", 0.2097, 0.8028, 0.6525], ["B", 0.1881, 0.5658, 0.6483], ["O", 0.525, 0.417, 0.8397], ["N", 0.1163, 0.1135, 0.9826], ["B", 0.3664, 0.2271, 0.5644], ["N", 0.6782, 0.356, 0.5664], ["N", 0.9967, 0.0053, 0.5212], ["B", 0.2089, 0.8355, 0.9032], ["B", 0.0342, 0.8835, 0.5097], ["B", 0.9889, 0.802, 0.5763], ["O", 0.4475, 0.7889, 0.8275], ["N", 0.3025, 0.8027, 0.4472], ["B", 0.4767, 0.6691, 0.8335], ["B", 0.6109, 0.1558, 0.8934], ["N", 0.1894, 0.9593, 0.8894], ["N", 0.6354, 0.1475, 0.425], ["N", 0.5576, 0.6103, 0.8047], ["B", 0.7725, 0.4127, 0.7554], ["N", 0.3539, 0.9888, 0.8377], ["N", 0.8039, 0.4115, 0.5044], ["B", 0.9259, 0.0555, 0.4886], ["B", 0.5593, 0.333, 0.5865], ["N", 0.0587, 0.5789, 0.6581], ["O", 0.498, 0.8583, 0.6063], ["N", 0.963, 0.5593, 0.538], ["O", 0.4745, 0.7973, 0.963], ["O", 0.7953, 0.933, 0.9657], ["B", 0.7704, 0.7988, 0.7287], ["B", 0.2238, 0.8671, 0.4784], ["N", 0.3337, 0.405, 0.9735], ["B", 0.3566, 0.6594, 0.8986], ["O", 0.8905, 0.803, 0.7418], ["N", 0.1453, 0.6034, 0.9826], ["N", 0.4301, 0.6013, 0.8678], ["N", 0.0998, 0.6575, 0.4249], ["O", 0.4448, 0.0671, 0.6646], ["B", 0.6829, 0.2233, 0.459], ["B", 0.5636, 0.5399, 0.6254], ["O", 0.3434, 0.9784, 0.577], ["B", 0.5613, 0.7596, 0.6207], ["B", 0.0359, 0.9345, 0.6325], ["O", 0.7894, 0.805, 0.8443], ["N", 0.9859, 0.5971, 0.731], ["B", 0.9701, 0.6713, 0.5167], ["N", 0.6569, 0.2311, 0.5008], ["B", 0.1179, 0.3801, 0.8108], ["N", 0.4166, 0.1957, 0.8018], ["B", 0.831, 0.3978, 0.4618], ["N", 0.8662, 0.6573, 0.6675], ["N", 0.7113, 0.7649, 0.917], ["O", 0.0714, 0.7547, 0.7749], ["N", 0.9087, 0.489, 0.4427], ["N", 0.5045, 0.1798, 0.9141], ["O", 0.6718, 0.5431, 0.6463], ["B", 0.2434, 0.4747, 0.7573], ["B", 0.8611, 0.9009, 0.8352], ["N", 0.9331, 0.991, 0.8322], ["B", 0.3959, 0.2455, 0.8964], ["B", 0.1849, 0.6426, 0.9433], ["B", 0.869, 0.3229, 0.9447], ["B", 0.7684, 0.448, 0.9216], ["N", 0.6763, 0.7665, 0.6419], ["N", 0.6643, 0.412, 0.7835], ["B", 0.9843, 0.0292, 0.564], ["B", 0.1427, 0.8542, 0.784], ["N", 0.6466, 0.626, 0.9759], ["B", 0.1273, 0.0542, 0.6909], ["B", 0.3373, 0.4521, 0.9323], ["B", 0.4484, 0.4664, 0.8685], ["B", 0.902, 0.3793, 0.8143], ["O", 0.8037, 0.0762, 0.4927], ["B", 0.6195, 0.675, 0.7749], ["B", 0.7403, 0.6533, 0.6531], ["N", 0.874, 0.8688, 0.4132], ["B", 0.3345, 0.0052, 0.6689], ["N", 0.338, 0.7943, 0.9063], ["B", 0.7451, 0.244, 0.6963], ["N", 0.2991, 0.1716, 0.8803], ["B", 0.7856, 0.2605, 0.8705], ["N", 0.636, 0.1822, 0.6768], ["B", 0.3466, 0.8608, 0.824], ["N", 0.2794, 0.5718, 0.7326], ["B", 0.8, 0.8499, 0.9367], ["B", 0.5842, 0.4798, 0.8085], ["N", 0.307, 0.3227, 0.5854], ["B", 0.1969, 0.2124, 0.8544], ["O", 0.0797, 0.3265, 0.6], ["B", 0.028, 0.1338, 0.95], ["B", 0.0406, 0.7353, 0.4558], ["O", 0.0096, 0.149, 0.7889], ["N", 0.0934, 0.8456, 0.4721], ["O", 0.6515, 0.1876, 0.7908], ["O", 0.9528, 0.74, 0.9668], ["B", 0.7127, 0.8813, 0.6608], ["B", 0.7104, 0.3325, 0.5229], ["O", 0.9791, 0.3278, 0.537], ["B", 0.9936, 0.699, 0.6419], ["B", 0.5356, 0.1834, 0.9572], ["B", 0.6816, 0.6476, 0.9336], ["N", 0.0084, 0.7834, 0.5354], ["B", 0.8557, 0.6081, 0.4546], ["N", 0.7627, 0.3467, 0.7202], ["B", 0.9979, 0.7753, 0.93], ["B", 0.3833, 0.9053, 0.608], ["B", 0.8018, 0.7857, 0.885], ["O", 0.7127, 0.9912, 0.6413], ["N", 0.6594, 0.0503, 0.5508], ["N", 0.7695, 0.3055, 0.4404], ["B", 0.1944, 0.368, 0.6032], ["N", 0.2766, 0.9337, 0.508], ["N", 0.08, 0.8148, 0.6492], ["N", 0.1244, 0.7472, 0.9213], ["O", 0.126, 0.972, 0.7714], ["N", 0.0447, 0.1088, 0.7193], ["O", 0.0044, 0.0582, 0.9192], ["N", 0.8018, 0.3081, 0.8304], ["N", 0.9038, 0.8341, 0.9074], ["O", 0.3103, 0.9418, 0.9625], ["O", 0.2444, 0.8176, 0.806], ["B", 0.9367, 0.5785, 0.5801], ["N", 0.2602, 0.6774, 0.6627], ["B", 0.7, 0.2957, 0.8029], ["N", 0.3154, 0.1488, 0.5317], ["N", 0.2818, 0.242, 0.4583], ["B", 0.3764, 0.8471, 0.944], ["B", 0.0042, 0.4966, 0.7598], ["B", 0.3943, 0.3235, 0.7316], ["N", 0.6812, 0.7249, 0.7473], ["B", 0.2884, 0.0351, 0.8708], ["N", 0.3919, 0.3863, 0.8986], ["O", 0.7446, 0.885, 0.7], ["B", 0.917, 0.4364, 0.5286], ["N", 0.2192, 0.3043, 0.8238], ["B", 0.4134, 0.0644, 0.8094], ["B", 0.4088, 0.8685, 0.4509], ["N", 0.0436, 0.0414, 0.6571], ["N", 0.4971, 0.218, 0.5753], ["B", 0.3115, 0.0121, 0.538], ["B", 0.0144, 0.266, 0.5709], ["B", 0.7701, 0.4226, 0.5855], ["O", 0.2494, 0.041, 0.6969], ["N", 0.6229, 0.1177, 0.9775], ["N", 0.5054, 0.9376, 0.45], ["B", 0.3261, 0.2915, 0.7983], ["N", 0.1226, 0.4585, 0.7759], ["N", 0.3049, 0.9001, 0.6441], ["B", 0.0872, 0.0435, 0.8892], ["O", 0.5094, 0.6462, 0.6129], ["N", 0.0889, 0.1366, 0.8572]]}, "definitions": "The barrier for holes is the channel's valence edge less the insulator's, and that for electrons is the insulator's conduction edge less the channel's. By our own rule, the glass's valence edge passes over one filled level for every 20 anions, which in oxides usually puts it 0.2 to 0.7 eV under the highest, and with nitrogen can put it further. Its conduction edge passes over up to as many empty levels that are spread over fewer than ten atoms.", "notes_on_the_results": {"why_null": "Most of this design's stacks have no gap, so charge can cross their interfaces and pin the line-up. The mean barriers are left null, as are those of each stack with no gap."}, "run_times": ["r²SCAN and HSE06 on the channel's crystal in our DFT code (8 atoms): 26 s on 16 vCPUs (Intel Xeon).", "melt, quench and vibrations of the glass with PET-MAD, 6 runs (150 atoms): 3,141 to 7,347 s each on 4 vCPUs (AMD EPYC).", "r²SCAN relaxation of the glass in our DFT code, 6 runs (150 atoms): 185 to 853 s each on 16 vCPUs (AMD EPYC, Intel Xeon).", "levels of the glass in our DFT code, once with HSE06 and twice with dielectric-dependent PBE0, 6 runs (150 atoms): 237 to 1,122 s each on 16 vCPUs (AMD EPYC, Intel Xeon).", "melt and quench of the insulator on the channel with PET-MAD, 10 runs (271 atoms): 651 to 1,936 s each on 16 vCPUs (AMD EPYC, Intel Xeon).", "r²SCAN relaxation of the stack in our DFT code, 10 runs (271 atoms): 201 to 418 s each on 16 vCPUs (Intel Xeon)."]}